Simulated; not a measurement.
{"formula": "C10Cl8", "space_group": "P2_1/c", "property": "point defect", "of": {"defect": "C vacancy", "site": ["C", "4e", 0.3433, 0.0636, 0.3029]}, "method": {"name": "r²SCAN+rVV10 supercell at one k-point, searched from several starting structures in PBEsol, corrected for its size, and set against HSE06's band edges", "program": "VASP 6.6.1, with our DFT code for the band edges and the permittivity, and pydefect 0.10.1 for the correction"}, "notes": ["Charges from +2 to −2 were calculated, in a supercell of 144 atoms whose images lie 12.0 Å apart. There, at one mean-value k-point, away from Γ, VASP relaxed 17 defect structures with PBEsol, and then, with r²SCAN+rVV10, the best at each charge that the defect held. A relaxation stops, often at its first step in the second functional, once it is predicted to gain under 4 meV more in the first or 8 meV in the second, and that gain is counted. One that runs out of steps may have up to 50 meV left. The size correction (after Kumagai and Oba) uses a static permittivity of 2.4 to 4.3 by axis. Of three sites it is on the one that is lowest at a charge of 0, by 0.07 and 1.38 eV in PBEsol. Its other charges were started only there, and on another site its levels may differ. Of the ten sites that C has, only three were calculated.", "The remaining notes are on the crystal's structure and ground state.", "In a crystal of molecules, the gap in r²SCAN+rVV10 was typically 35 to 45% narrower than by G₀W₀ in our tests."], "caution": "Some of these results are doubtful; see the notes after them.", "structure": {"cell": {"a": 9.655, "b": 7.086, "c": 19.317, "beta": 111.02}, "sites": [["C", "4e", 0.0334, 0.1245, 0.2373], ["C", "4e", 0.0578, 0.1752, 0.1162], ["C", "4e", 0.0946, 0.6797, 0.4181], ["C", "4e", 0.1075, 0.1294, 0.316], ["C", "4e", 0.1248, 0.1243, 0.1924], ["C", "4e", 0.1238, 0.6185, 0.3006], ["C", "4e", 0.1855, 0.6376, 0.3769], ["C", "4e", 0.2596, 0.1053, 0.3477], ["C", "4e", 0.277, 0.0723, 0.2267], ["C", "4e", 0.3433, 0.0636, 0.3029], ["Cl", "4e", 0.0176, 0.1822, 0.3759], ["Cl", "4e", 0.1608, 0.2435, 0.5662], ["Cl", "4e", 0.1757, 0.7356, 0.5099], ["Cl", "4e", 0.2454, 0.5694, 0.2563], ["Cl", "4e", 0.3487, 0.1178, 0.4417], ["Cl", "4e", 0.3726, 0.6151, 0.4226], ["Cl", "4e", 0.3777, -0.0074, 0.1754], ["Cl", "4e", 0.4748, 0.4986, 0.156]], "relaxed_in": "r²SCAN+rVV10", "starting_structure": "a measured one from the Crystallography Open Database"}, "values": {"host_band_gap_eV": 2.91, "stable_charges": [0, -1], "transition_levels": [{"charges": "0/-1", "above_valence_band_eV": 1.27, "below_conduction_band_eV": 1.64}], "formation_energy_with_fermi_level_at_valence_band_top_eV": {"0": 1.62, "-1": 2.9, "-2": 6.01}, "formation_energy_with_fermi_level_in_mid_gap_eV": 1.44, "growth_for_these_energies": {"chemical_potentials_from_elements_at_0_K_eV": {"C": 0.0}, "in_equilibrium_with": ["the phases into which the crystal would decompose, in its place", "elemental C", "solid C₂Cl₆ from the Materials Project"]}, "unpaired_electrons": {"0": null, "-1": 1}, "capture_of_a_carrier": {"charge_before": 0, "captures": "electron", "zero_phonon_line_eV": 1.64, "relaxation_energy_eV": 0.42, "mean_phonon_energy_meV": 56, "huang_rhys_factor": null, "classical_barrier_to_nonradiative_capture_eV": 0.89, "emission_peak_if_radiative_eV": 1.22, "emission_width_at_300_K_eV": 0.4}}, "ground_state": {"method": "r²SCAN+rVV10", "program": "our DFT code", "energy_above_hull_meV_per_atom": 128, "magnetic_order": "none"}, "notes_on_the_results": {"notes": ["Aligned by the mean electrostatic potential, HSE06's valence-band top lies 0.35 eV below r²SCAN+rVV10's, and its conduction-band bottom 0.29 eV above r²SCAN+rVV10's, whose gap is 2.28 eV with the supercell's settings. Unless it is said below, a deep level stays put while those edges move, so its depth changes by that edge's shift.", "At a charge of 0, one Cl atom nearby moves 1.9 Å, and then has 1 C at 1.62 Å, while one other Cl atom moves 1.0 Å away from the site, and two C have formed a bond of 1.42 Å. At a charge of −1, with one unpaired electron and 52% of the atoms' spin on two C, one Cl atom nearby moves 1.3 Å away from the site, and then has 6 Cl at 2.93 to 3.51 Å and 1 C at 3.50 Å, while 3 other Cl atoms move 1.0 to 1.3 Å, and two C have formed a bond of 1.41 Å.", "By these energies the crystal can't form from Cl₂ at 1000 K and 1 bar (−1.20 eV for Cl), so, of the growths that its competing phases allow, the one that needs the least of that gas is taken, whether or not it is the best. These energies put the crystal 128 meV per atom above its competing phases of other formulas, so it is taken as level with them, which narrows the chemical potentials' range or fixes them.", "At a charge of 0 the defect can capture an electron from the conduction-band bottom, which frees 1.64 eV. The atoms then move, by 11.9 amu^½ Å in mass-weighted distance, and give 0.42 eV to phonons, so the emission peaks at 1.22 eV. Of that relaxation, 0.05 eV is the correction for the cell's size, mostly for the ions' polarisation beyond it. The motion and its forces are only those within the cell. By the forces that set off that motion, the phonons' mean energy is 56 meV, and so the Huang–Rhys factor is 7.5. That makes the band 0.36 eV wide at half its height in the cold, and 0.40 eV at 300 K. The two states' parabolas cross 0.89 eV up, which is the classical barrier to capture without light. Any error in HSE06's gap passes into these energies. Stiff modes rule the phonons' mean energy, and far softer ones the atoms' motion, so that Huang–Rhys factor can't be trusted. In our tests in GaN, this method's emission peaks were 0.15 to 0.9 eV too low.", "The spin isn't settled, since with two unpaired electrons the charge of 0 lies only about 0.03 eV higher than with none.", "With the Fermi level less than 0.02 eV below the conduction-band bottom its energy is below zero, so it would form until it had pushed the Fermi level back. No growth is in equilibrium with so unstable a crystal. Its own atoms' chemical potentials are on average 0.13 eV higher than those that are used, and one element's may be many times that, which would shift the formation energies, but not the levels.", "The size correction reaches 1.7 eV, so the energy at a charge of −2 is less sure. Each charge's spin was chosen at a k-point that splits degenerate levels, and in PBEsol unless another came close there, so a higher one may be the true one. Only the nearest neighbours are listed, so longer bonds may be left out. HSE06 often makes so wide a gap too narrow, by a few tenths of an eV or, in the widest, by over 2 eV, so levels may lie further from one edge or both than is given, and one just inside the true gap may be missed. The edges' error also passes into the formation energies of charged states, and of those with a shallow or localised carrier."], "on_the_method": {"known_error": "This sort of defect wasn't checked systematically, but donors' levels deeper than 0.1 eV were 0.4 eV from measured ones on average, and anion vacancies' 0.6 eV; formation energies were 0.5 eV off for Schottky and Frenkel pairs, nearly all in halides, and a like calculation of neutral oxygen vacancies was 0.8 eV off."}}, "run_times": {"this_property": ["Our DFT code, r²SCAN single point, 2 runs (72 atoms): 8 s (8 k-points) and 27 s (36 k-points) on 16 vCPUs (Intel Xeon).", "Our DFT code, r²SCAN single point with band energies, 4 runs (72 atoms): from 30 s (18 k-points, bands at 4 k-points) to 74 s (8 k-points, bands at 38 k-points) on 16 vCPUs, summing to 3.6 min.", "Our DFT code, HSE06 single point with band energies (72 atoms, 4 k-points, bands at 3 k-points): 4.3 min on 32 vCPUs (Intel Xeon).", "Our DFT code, r²SCAN DFPT Γ-point phonons, permittivity and Born charges with their ground state (72 atoms, 12 k-points, further k-points of its own for the field's response): 8.0 min on 16 vCPUs (Intel Xeon).", "pydefect, finite-size charge corrections, 15 runs: 2 to 4 s each on 4 vCPUs (AMD EPYC), summing to 45 s.", "Its runs, timed or not, include those on the perfect crystal, and any on an element, but not those behind its hull of competing phases."]}}